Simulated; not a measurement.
{"material": "amorphous SiO₂/largely crystalline HfO₂ with an oxide layer of Zr, at 10.9×10¹⁴ cations/cm²", "family": "thinner and thicker dipole layers between amorphous silica and largely crystalline hafnia", "design": {"dopant": "Zr", "codopant": null, "share": 50, "cations": 12}, "added_cations_1e14_per_cm2": {"Zr": 10.88}, "method": "Learned potentials made this structure. NEP89 quenched the two films, and PET-MAD relaxed them, and then, with every mass set to 25 u, melted the middle of the stack at 5000 K, held it at 3200 K for 4.5 ps, cooled it to 1400 K in 9 ps and then to 100 K, and relaxed it. r²SCAN at 500 eV (PAW, Γ point, dipole correction) then relaxed it for up to 12 steps, towards 0.12 eV/Å. Atoms tagged 0 stayed where the potentials put them, and those tagged 2 moved as one body. The undoped stacks' and crystalline oxides' values were calculated beforehand in the DFT code, with the same PAW files. A threshold shift is the vacuum step of a blank, which is the same stack with a layer of HfO₂, less this stack's. The blank's layer has as many cations as this one. What HSE06 adds to the blank is taken from a blank with eight. No cell was tested for whether bonds still join the silica to the hafnia.", "check_against_measurements": "At this dose the method failed its check. With La, Al and Y, mean shifts from the blank were 0.37 V off, where predicting no shift gives 0.29, though the three came out in the measured order. From the stack with no layer, which wasn't the check's zero, they were 0.20 V off. The measured values were interpolated or scaled from other doses, and the other elements and quantities are unchecked at this one. No measured shift was compared for Zr.", "limits": "There is no silicon channel, gate metal or fixed charge, and the layer was put at the interface by hand. The potentials have no explicit long-range electrostatics. PET-MAD's energies favour large dipoles more than r²SCAN's do, so it probably exaggerates differences between layers. The slab's free faces can set its gap. The melt's height is fixed by an assumed volume for each oxide, which the added thickness mostly repeats.", "note": "This is one small glass. Its step scatters from glass to glass by 0.6 to 1.2 V, depending on the layer, so only the mean of many is a prediction. A state's shares are as the DFT code divides it among the atoms, and another division would give other shares.", "zero_of_the_shifts": "The blank only adds HfO₂ to HfO₂, which should shift nothing, yet its vacuum step lies 0.41 ± 0.05 V from that of the stack with no layer, for an unknown cause. So the zero of these shifts is unsure by about that much, and those from the blank were mostly more negative than the measured ones. This layer's mean shift is negative from the blank and positive from the stack with no layer, so the calculation doesn't show which way it moves a threshold.", "threshold_shift_of_all_cells_V": {"mean": -0.118, "standard_error": 0.066, "cells": 128, "mean_from_the_stack_with_no_layer": 0.292}, "r2SCAN": {"vacuum_step_hafnia_less_silica_eV": -1.573, "slab_gap_eV": 4.154, "highest_filled_state_shares": {"O": 0.94, "Si": 0.0, "Hf": 0.03, "Zr": 0.03}, "lowest_empty_state_shares": {"O": 0.36, "Si": 0.0, "Hf": 0.07, "Zr": 0.57}, "threshold_shift_V": 0.316, "largest_force_left_eV_per_angstrom": 0.099, "dopants": {"Zr": {"effective_coordination_number": 5.26, "oxygen_bond_angstrom": 2.075, "share_of_its_oxygens_on_Si": 0.24, "share_of_its_oxygens_on_Hf": 0.69}}, "Si_O_Si_bridges": 43, "oxygens_on_one_Si": 10, "O_O_bonds": 0}, "HSE06_on_that_structure": {"vacuum_step_hafnia_less_silica_eV": -1.689, "slab_gap_eV": 5.241}, "structure_from_the_learned_potentials": {"cell_angstrom": [10.5, 10.5, 31.0], "elements": "O Si Si O O Si Si O O Si O O Si O O O O O Si O O O O O O O O O Si O O Si O O O Si Si O O O Si O O O Si O O Si O O Si Si Si O Si O O O O Si O O Si Si Si O Si Si O O O O Hf Hf O Hf Hf O O O Hf Hf O O O O O O O O O O Hf O O O Hf Hf Hf O O O O O O Hf O Hf O O O O O O O O O Hf Hf Hf O O O Hf O O O Hf O O Hf Hf Hf O O Hf O O Hf O O Hf O Hf Zr Zr O Zr O Zr O O O O O Zr O O Zr O O O O Zr O O Zr O Zr Zr O Zr O O O Zr O O O O", "tags": "100010111110100100110000101010101110111100001000010111000110101000100110121112112212122212122221121221112221121211222221211111121211212222111122111111111111111111111111111111111111", "positions_angstrom": [[10.093, 0.09, 10.158], [2.773, 7.508, 6.334], [5.548, 6.995, 7.138], [3.584, 1.217, 8.079], [1.752, 1.187, 10.033], [3.217, 6.475, 8.844], [9.49, 2.793, 12.497], [3.612, 2.753, 10.433], [4.078, 0.176, 10.561], [0.858, 10.148, 16.78], [8.574, 2.592, 9.336], [2.497, 7.604, 7.933], [4.413, 0.01, 12.158], [8.548, 8.969, 6.176], [0.393, 4.509, 6.912], [8.078, 1.98, 12.353], [6.854, 7.806, 7.65], [10.115, 5.268, 9.275], [3.316, 1.343, 9.708], [9.047, 5.514, 17.048], [9.142, 8.653, 8.746], [6.147, 5.694, 6.376], [2.276, 0.732, 5.946], [8.913, 0.657, 7.713], [9.854, 3.041, 17.187], [10.33, 0.14, 5.568], [9.694, 8.628, 12.831], [8.212, 4.478, 7.62], [0.734, 0.666, 11.163], [4.796, 1.503, 5.796], [9.535, 3.978, 11.411], [2.027, 4.667, 6.866], [3.012, 6.853, 10.39], [8.341, 1.984, 19.484], [4.917, 4.875, 10.669], [0.05, 9.358, 9.166], [6.04, 4.1, 9.826], [3.396, 0.887, 13.127], [5.905, 0.668, 12.344], [1.428, 7.208, 12.471], [6.69, 4.342, 7.077], [7.545, 0.778, 5.452], [4.416, 7.71, 6.181], [2.776, 3.269, 6.456], [6.909, 1.439, 11.361], [5.593, 3.934, 8.219], [2.401, 5.958, 5.898], [9.656, 5.201, 7.728], [9.346, 6.672, 7.117], [6.207, 2.643, 10.538], [8.824, 0.057, 6.181], [3.893, 3.914, 11.524], [0.562, 8.475, 11.924], [0.594, 8.29, 10.279], [1.202, 10.078, 6.274], [2.55, 5.073, 8.354], [4.798, 6.534, 8.498], [9.646, 3.479, 13.939], [4.676, 3.514, 12.889], [6.364, 1.635, 6.209], [7.465, 4.864, 10.03], [6.475, 1.238, 7.792], [8.931, 4.125, 9.935], [3.366, 1.736, 6.563], [7.773, 1.135, 8.775], [0.888, 9.844, 7.864], [2.731, 6.385, 11.92], [8.456, 7.984, 7.442], [6.737, 3.186, 5.964], [2.531, 4.749, 11.828], [7.378, 0.422, 10.162], [1.851, 8.677, 5.68], [6.334, 5.484, 20.036], [4.595, 2.143, 25.122], [6.582, 1.931, 21.436], [1.142, 3.331, 21.42], [3.01, 5.526, 19.928], [2.844, 0.994, 25.546], [6.723, 1.84, 17.589], [4.766, 1.293, 20.026], [2.842, 10.06, 24.018], [6.348, 10.059, 24.017], [8.205, 9.922, 19.808], [4.595, 3.396, 23.54], [1.107, 9.926, 20.013], [6.347, 8.686, 25.487], [9.845, 8.685, 25.498], [8.106, 8.648, 23.535], [6.56, 5.052, 18.069], [2.843, 6.247, 25.547], [9.799, 9.885, 21.852], [4.595, 0.671, 23.731], [9.842, 4.805, 24.023], [8.094, 5.924, 23.727], [6.346, 0.994, 25.545], [2.86, 9.771, 21.912], [8.154, 8.639, 21.385], [4.594, 7.393, 25.119], [7.048, 6.164, 16.361], [1.087, 8.647, 23.535], [8.097, 3.398, 23.538], [2.5, 7.257, 21.065], [6.241, 9.329, 21.68], [3.909, 9.257, 19.487], [1.094, 0.675, 23.73], [2.841, 4.807, 24.025], [4.593, 5.921, 23.732], [4.701, 2.882, 21.439], [9.936, 7.37, 21.607], [6.346, 3.435, 25.493], [2.816, 2.016, 21.444], [8.097, 0.674, 23.727], [7.737, 6.945, 20.369], [0.851, 6.062, 15.896], [1.094, 3.396, 23.543], [2.84, 8.687, 25.487], [6.345, 6.246, 25.546], [8.097, 2.141, 25.12], [6.345, 4.808, 24.022], [9.704, 5.926, 20.264], [4.596, 8.646, 23.535], [8.285, 4.428, 19.798], [2.956, 1.26, 17.927], [8.207, 3.094, 21.428], [5.875, 9.967, 17.849], [9.935, 2.02, 21.573], [9.783, 4.563, 21.931], [8.096, 7.393, 25.118], [6.453, 4.5, 21.836], [9.84, 3.433, 25.496], [1.09, 8.576, 21.472], [1.397, 2.461, 17.612], [1.091, 7.394, 25.119], [2.884, 4.521, 21.867], [9.842, 6.242, 25.547], [9.845, 10.055, 24.02], [9.844, 0.99, 25.548], [1.092, 5.922, 23.731], [4.361, 8.484, 21.301], [6.596, 9.034, 14.612], [5.207, 1.833, 15.236], [4.012, 8.478, 17.462], [2.844, 3.436, 25.498], [1.094, 2.14, 25.125], [6.314, 0.252, 16.024], [2.76, 5.426, 16.566], [8.188, 0.377, 15.395], [7.928, 3.44, 17.816], [1.461, 0.842, 15.812], [2.842, 0.633, 19.838], [7.369, 4.0, 15.798], [3.232, 6.669, 18.224], [6.108, 6.007, 14.57], [2.408, 4.218, 18.226], [1.056, 2.154, 19.652], [9.944, 0.649, 20.004], [10.302, 7.26, 18.868], [4.645, 4.189, 19.922], [10.172, 4.296, 15.646], [0.205, 1.773, 12.199], [0.105, 0.552, 17.908], [4.429, 9.047, 12.773], [1.565, 3.609, 15.862], [10.22, 7.328, 16.93], [8.485, 7.528, 15.767], [4.243, 4.38, 15.815], [5.618, 3.897, 14.607], [4.237, 9.834, 15.685], [6.581, 0.722, 19.33], [4.819, 7.749, 14.288], [1.002, 4.974, 20.156], [3.358, 0.987, 15.047], [3.46, 7.262, 15.722], [1.916, 9.036, 17.293], [4.875, 6.734, 20.486], [8.626, 9.158, 14.524], [3.928, 6.532, 12.985], [10.294, 9.207, 15.954], [5.721, 7.482, 16.965], [1.306, 9.94, 12.075]]}, "structure_after_r2SCAN": {"cell_angstrom": [10.5, 10.5, 31.0], "elements": "O Si Si O O Si Si O O Si O O Si O O O O O Si O O O O O O O O O Si O O Si O O O Si Si O O O Si O O O Si O O Si O O Si Si Si O Si O O O O Si O O Si Si Si O Si Si O O O O Hf Hf O Hf Hf O O O Hf Hf O O O O O O O O O O Hf O O O Hf Hf Hf O O O O O O Hf O Hf O O O O O O O O O Hf Hf Hf O O O Hf O O O Hf O O Hf Hf Hf O O Hf O O Hf O O Hf O Hf Zr Zr O Zr O Zr O O O O O Zr O O Zr O O O O Zr O O Zr O Zr Zr O Zr O O O Zr O O O O", "tags": "100010111110100100110000101010101110111100001000010111000110101000100110121112112212122212122221121221112221121211222221211111121211212222111122111111111111111111111111111111111111", "positions_angstrom": [[10.126, 0.069, 10.186], [2.773, 7.508, 6.334], [5.548, 6.995, 7.138], [3.584, 1.217, 8.079], [1.956, 0.722, 10.16], [3.217, 6.475, 8.844], [9.618, 2.719, 12.411], [3.571, 2.588, 10.427], [4.405, 0.071, 10.397], [0.851, 9.958, 16.391], [8.562, 2.581, 9.31], [2.497, 7.604, 7.933], [4.626, -0.199, 11.995], [8.548, 8.969, 6.176], [0.393, 4.509, 6.912], [8.193, 1.924, 12.287], [6.854, 7.806, 7.65], [10.115, 5.268, 9.275], [3.421, 1.165, 9.701], [9.213, 5.5, 17.384], [9.142, 8.653, 8.746], [6.147, 5.694, 6.376], [2.276, 0.732, 5.946], [8.913, 0.657, 7.713], [9.878, 2.911, 17.001], [10.33, 0.14, 5.568], [9.525, 8.27, 12.573], [8.212, 4.478, 7.62], [0.801, 0.48, 11.236], [4.796, 1.503, 5.796], [9.625, 3.909, 11.338], [2.027, 4.667, 6.866], [2.981, 6.792, 10.384], [8.322, 1.604, 19.14], [4.867, 4.757, 10.641], [0.05, 9.358, 9.166], [6.046, 4.035, 9.831], [3.489, 0.575, 12.902], [6.049, 0.552, 12.347], [1.33, 6.995, 12.392], [6.69, 4.342, 7.077], [7.545, 0.778, 5.452], [4.416, 7.71, 6.181], [2.776, 3.269, 6.456], [6.996, 1.376, 11.345], [5.593, 3.934, 8.219], [2.401, 5.958, 5.898], [9.656, 5.201, 7.728], [9.346, 6.672, 7.117], [6.23, 2.58, 10.563], [8.824, 0.057, 6.181], [3.845, 3.78, 11.471], [0.477, 8.264, 11.84], [0.637, 8.243, 10.206], [1.202, 10.078, 6.274], [2.55, 5.073, 8.354], [4.798, 6.534, 8.498], [9.759, 3.425, 13.827], [4.628, 3.383, 12.837], [6.364, 1.635, 6.209], [7.459, 4.82, 10.067], [6.475, 1.238, 7.792], [8.936, 4.106, 9.913], [3.366, 1.736, 6.563], [7.773, 1.135, 8.775], [0.888, 9.844, 7.864], [2.64, 6.2, 11.843], [8.456, 7.984, 7.442], [6.737, 3.186, 5.964], [2.446, 4.575, 11.719], [7.43, 0.367, 10.137], [1.851, 8.677, 5.68], [6.282, 5.122, 19.669], [4.542, 1.708, 24.68], [6.534, 1.531, 21.023], [1.079, 2.981, 20.994], [2.992, 5.193, 19.574], [2.791, 0.56, 25.104], [6.742, 1.498, 17.253], [4.716, 0.964, 19.587], [2.789, 9.626, 23.576], [6.294, 9.624, 23.574], [8.193, 9.538, 19.377], [4.541, 2.961, 23.098], [1.091, 9.629, 19.604], [6.294, 8.251, 25.044], [9.792, 8.25, 25.056], [8.052, 8.213, 23.093], [6.523, 4.641, 17.723], [2.789, 5.812, 25.105], [9.76, 9.46, 21.401], [4.542, 0.236, 23.289], [9.789, 4.37, 23.58], [8.041, 5.489, 23.285], [6.292, 0.559, 25.103], [2.776, 9.387, 21.478], [8.113, 8.231, 20.949], [4.541, 6.959, 24.676], [7.131, 5.991, 16.267], [1.033, 8.213, 23.093], [8.044, 2.963, 23.096], [2.509, 6.876, 20.757], [6.205, 8.977, 21.258], [3.862, 8.94, 19.124], [1.04, 0.24, 23.287], [2.788, 4.372, 23.583], [4.54, 5.486, 23.29], [4.653, 2.51, 21.013], [9.806, 6.91, 21.266], [6.293, 3.001, 25.051], [2.775, 1.647, 21.049], [8.044, 0.24, 23.284], [7.696, 6.599, 19.853], [0.858, 5.947, 15.775], [1.04, 2.962, 23.1], [2.787, 8.252, 25.044], [6.291, 5.811, 25.103], [8.044, 1.706, 24.678], [6.291, 4.373, 23.58], [9.653, 5.57, 19.756], [4.542, 8.211, 23.093], [8.191, 4.033, 19.467], [2.905, 0.956, 17.497], [8.179, 2.688, 21.039], [5.841, 9.658, 17.508], [9.914, 1.616, 21.192], [9.735, 4.166, 21.471], [8.043, 6.959, 24.676], [6.391, 4.101, 21.438], [9.787, 2.999, 25.054], [0.966, 8.107, 20.919], [1.392, 2.249, 17.258], [1.038, 6.96, 24.677], [2.845, 4.125, 21.444], [9.788, 5.807, 25.105], [9.792, 9.621, 23.578], [9.791, 0.556, 25.105], [1.039, 5.487, 23.289], [4.288, 8.12, 20.926], [6.64, 8.625, 14.548], [5.268, 1.596, 14.986], [4.052, 8.195, 17.189], [2.791, 3.001, 25.056], [1.04, 1.706, 24.682], [6.346, -0.01, 15.722], [2.779, 5.163, 16.265], [8.196, 0.087, 15.056], [7.921, 3.088, 17.566], [1.446, 0.627, 15.411], [2.795, 0.309, 19.456], [7.703, 3.935, 15.589], [3.134, 6.409, 17.91], [6.146, 5.776, 14.489], [2.458, 3.918, 17.896], [1.032, 1.833, 19.26], [9.924, 0.285, 19.611], [10.616, 7.226, 18.904], [4.615, 3.841, 19.524], [10.083, 4.275, 15.54], [0.362, 1.725, 12.142], [0.044, 0.315, 17.503], [4.686, 8.795, 12.482], [1.494, 3.493, 15.586], [10.42, 7.258, 16.895], [8.683, 7.149, 15.596], [4.312, 4.073, 15.646], [5.714, 3.676, 14.467], [4.257, 9.56, 15.372], [6.563, 0.354, 19.018], [4.882, 7.503, 14.047], [0.962, 4.644, 19.75], [3.405, 0.749, 14.824], [3.558, 7.004, 15.484], [1.812, 8.758, 16.944], [4.846, 6.388, 20.098], [8.642, 8.797, 14.319], [3.86, 6.304, 12.87], [10.292, 8.975, 15.618], [5.751, 7.143, 16.99], [1.118, 9.729, 12.232]]}, "run_times": ["melt and quench of 2 cells with the learned potential PET-MAD, 64 runs (180 atoms): 3,702 to 5,894 s each on 4 vCPUs (AMD EPYC, Intel Xeon).", "r²SCAN relaxation, 128 runs (180 atoms): 91 to 1,520 s each on 16 vCPUs (AMD EPYC, Intel Xeon).", "HSE06 single point, 4 runs (180 atoms): 464 to 622 s each on 16 vCPUs (AMD EPYC)."]}